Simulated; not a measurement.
{"formula": "ScRuGe2", "space_group": "Pbam", "property": "surface energy and work function", "of": {"face": "(0 1 0)", "termination": "half a plane of Ru, with 2 Sc at 0.52 Å beneath it as cut"}, "method": {"name": "r²SCAN on a slab", "program": "dft", "known_error": "In our r²SCAN tests, work functions were 0.2 eV too low on average and up to 0.7 (37 faces of 16 crystals), and five elements' mean surface energies within 21% of measurement; compounds' are untested."}, "notes": ["The surface stress is rough: in our test on one face of a metal, it went from 0.8 to 1.9 N/m with the mesh and the thickness.", "The cut leaves half of one plane on each side, and a face that ends in a whole plane can have very different values.", "The cut breaks 18.5 Sc–Ge (2.93 to 3.04 Å), 10.6 Sc–Ru (3.05 to 3.12 Å), 7.9 Ru–Ge (2.52 to 2.59 Å), 7.9 Sc–Sc (3.42 to 3.48 Å), 2.6 Ge–Ge (2.49 to 2.50 Å) and 2.6 Ru–Ru (2.85 Å) bonds per nm², for the two new faces together.", "The slab is bare and stoichiometric. A learned potential (PET-OMat) chose its cut and starting positions, from which r²SCAN relaxed it, with its middle held. A reconstruction may have been missed, and no other thickness was tried."], "values": {"surface_energy_J_per_m2": 1.66, "work_function_eV": 3.38, "tensile_surface_stress_averaged_over_directions_N_per_m": 1.3, "outer_atoms_move_out_from_slab_middle_A": {"Ru": -0.17}}, "structure": {"cell": {"a": 9.319, "b": 10.372, "c": 8.102}, "sites": [["Sc", "4g", 0.1642, 0.1782, 0], ["Sc", "8i", 0.1779, 0.4496, 0.2443], ["Ru", "4e", 0, 0, 0.2466], ["Ru", "8i", 0.0862, 0.7368, 0.25], ["Ge", "4g", 0.0355, 0.6157, 0], ["Ge", "4g", 0.1328, 0.8963, 0], ["Ge", "4h", 0.0296, 0.6173, 0.5], ["Ge", "4h", 0.1264, 0.8998, 0.5], ["Ge", "8i", 0.1621, 0.1792, 0.3449]], "relaxed_in": "r²SCAN", "starting_structure": "a calculated one from the Materials Project", "slab": {"atoms": 48, "thickness_A": 10.4, "surface_cell": {"a": 8.1, "b": 9.32, "gamma": 90.0}}}, "ground_state": {"method": "r²SCAN", "program": "dft", "energy_above_hull_meV_per_atom": 0, "magnetic_order": "none"}, "notes_on_the_results": {"notes": ["Another cut of this face gives 1.55 J/m², as the mean of its two sides."]}, "run_times": {"this_property": ["The learned potential PET-OMat, first guess at the structure, which DFT may not use (48 atoms): 8 s on 4 vCPUs (Intel Xeon).", "The learned potential PET-OMat, screening and relaxations of candidate slabs, 4 runs: from 68 s (at most 112 atoms, 1 face) to 5.0 min (at most 112 atoms, 7 faces) on 16 vCPUs, summing to 14 min.", "r²SCAN relaxation in a fixed cell, 3 runs (cell with vacuum): from 1.9 min (48 atoms, 20 k-points, 7 steps) to 3.6 min (96 atoms, 15 k-points, 7 steps) on 16 vCPUs (Intel Xeon), summing to 8.8 min.", "r²SCAN single point, 4 runs: from 57 s (48 atoms, 42 k-points, cell with vacuum) to 4.8 min (96 atoms, 28 k-points, cell with vacuum) on 16 vCPUs, summing to 11 min.", "r²SCAN single point, 2 runs: 1.9 min (48 atoms, 280 k-points) and 4.0 min (96 atoms, 42 k-points, cell with vacuum) on 16 vCPUs (AMD EPYC).", "r²SCAN single point (48 atoms, 294 k-points): 5 s on one H100 GPU.", "r²SCAN relaxation in a fixed cell (96 atoms, 20 k-points, cell with vacuum, 7 steps): 5.1 min on 16 vCPUs (AMD EPYC).", "Together these used 12 vCPU-hours and 5 s of an H100.", "These runs were for 4 cuts of its faces together."]}}